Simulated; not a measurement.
{"formula": "Mn3Ni3Sn2", "space_group": "R3m", "property": "electric field gradients and quadrupole couplings", "method": {"name": "r²SCAN", "program": "our DFT code", "known_error": "In our tests on 74 crystals, none a known magnet or with a U, 83 quadrupole couplings lay typically 10% from the measured ones, but small ones can be far off, and in four salts with nearly degenerate d orbitals Fe's Mössbauer splittings were mostly 1.6 to 3 times too large."}, "notes": ["The gradients are for atoms at rest. Vzz is the tensor's principal value of largest size. A coupling is the size of eQVzz/h, for the isotope's tabulated quadrupole moment Q (Stone, IAEA, INDC(NDS)-0833, 2021). A site's number counts its element's sites in the structure's order.", "Spin–orbit coupling is left out, which can move the gradients at and beside Sn. In our tests it moved some heavy elements' by next to nothing, and Bi's in Bi₂Se₃ by over half.", "The gradients are those of the magnetic state, whose order, uneven filling of the orbitals or slight distortion can give a site a gradient or an asymmetry that the structure's symmetry forbids. Where it makes a site's atoms differ, the largest is given. An NQR line leaves out the hyperfine field of that order, which would split it.", "The remaining notes are on the crystal's structure and ground state.", "r²SCAN can give a metal moments that are too large, or that the real one lacks, and can choose the wrong order.", "r²SCAN's large moments on Mn made several metals' volumes over 5% too large in our tests."], "caution": "Some of these results are doubtful; see the notes after them.", "structure": {"cell": {"a": 4.32, "c": 21.105}, "sites": [["Mn", "3a", 0, 0, 0], ["Mn", "3a", 0, 0, 0.1299], ["Mn", "3a", 0, 0, 0.5059], ["Ni", "3a", 0, 0, 0.383], ["Ni", "3a", 0, 0, 0.624], ["Ni", "3a", 0, 0, 0.8745], ["Sn", "3a", 0, 0, 0.2579], ["Sn", "3a", 0, 0, 0.7474]], "relaxed_in": "r²SCAN", "starting_structure": "a calculated one from the Alexandria database"}, "values": {"sites": {"Mn1": {"Vzz_1e21_V_per_m2": 0.57, "asymmetry": 0.0, "Vzz_axis": "along c (along its bonds to Mn and Ni)", "isotope": "55Mn", "quadrupole_coupling_size_MHz": 4.57, "highest_NQR_line_MHz": 1.37}, "Mn2": {"Vzz_1e21_V_per_m2": 0.02}, "Mn3": {"Vzz_1e21_V_per_m2": -1.01, "asymmetry": 0.0, "Vzz_axis": "along c (towards a neighbouring Ni)", "isotope": "55Mn", "quadrupole_coupling_size_MHz": 8.03, "highest_NQR_line_MHz": 2.41}, "Ni1": {"Vzz_1e21_V_per_m2": 0.31, "asymmetry": 0.0, "isotope": "61Ni", "quadrupole_coupling_size_MHz": 1.23, "highest_NQR_line_MHz": 0.616}, "Ni2": {"Vzz_1e21_V_per_m2": 1.06, "asymmetry": 0.0, "isotope": "61Ni", "quadrupole_coupling_size_MHz": 4.14, "highest_NQR_line_MHz": 2.07}, "Ni3": {"Vzz_1e21_V_per_m2": 0.6, "asymmetry": 0.0, "isotope": "61Ni", "quadrupole_coupling_size_MHz": 2.36, "highest_NQR_line_MHz": 1.18}, "Sn1": {"Vzz_1e21_V_per_m2": -1.54, "asymmetry": 0.0}, "Sn2": {"Vzz_1e21_V_per_m2": 3.19, "asymmetry": 0.0}}}, "ground_state": {"method": "r²SCAN", "program": "our DFT code", "energy_above_hull_meV_per_atom": 45, "magnetic_order": "antiferromagnetic"}, "notes_on_the_results": {"notes": ["At Mn2, a coarser mesh of k-points changes the gradient by 52%.", "By Löwdin's projections, Mn1's d orbitals hold 5.57 electrons, and dxy + dx²−y² − (dxz + dyz)/2 − dz² is +0.04, with z along the axis of Vzz; Mn2's d orbitals hold 5.71 electrons, and dxy + dx²−y² − (dxz + dyz)/2 − dz² is +0.04, with z along the axis of Vzz; Mn3's d orbitals hold 5.59 electrons, and dxy + dx²−y² − (dxz + dyz)/2 − dz² is −0.04, with z along the axis of Vzz. These counts move charge from anions to cations, so they compare only between sites with like neighbours, and to about 0.03 electron. A positive imbalance makes Vzz more positive, but uneven p orbitals, which aren't counted, often outweigh it.", "The gradient at Ni1, Ni2 and Ni3 is less sure than the known error says. In our repeats of gradients over 0.3 × 10²¹ V/m² that passed our other checks, our DFT code's and VASP's sizes differed by over a quarter at 17 of 48 sites of Ni and 12 of 44 of Ir, against 4% of all others.", "At Ni1, Ni2, Ni3, Sn1 and Sn2, a coarser mesh of k-points may change the gradient by up to a quarter, or by 0.04 × 10²¹ V/m² where it is small.", "At Mn2 the asymmetry comes out as 0.00, with Vzz along c (along its bonds to Mn and Sn), and 55Mn's coupling and highest NQR line as 0.134 and 0.04 MHz. Only Vzz is given as a value, and it shows only that the gradient is near zero, since in a metal so small a one may be mostly the k-mesh's noise."]}, "run_times": {"this_property": ["Our DFT code, r²SCAN single point with electric field gradients, 2 runs (16 atoms, spin-polarised): 40 s (432 k-points) and 73 s (1,024 k-points) on 16 vCPUs (AMD EPYC).", "Our DFT code, r²SCAN single point (16 atoms, 432 k-points, spin-polarised): 52 s on 16 vCPUs (AMD EPYC).", "Together these used 44 vCPU-minutes."]}}